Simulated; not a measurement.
{"formula": "Ca2Ge", "space_group": "Pnma", "property": "point defect", "of": {"defect": "Na on Ca's site", "site": ["Ca", "4c", 0.0188, 0.25, 0.1768]}, "method": {"name": "r²SCAN supercell at one k-point, searched from several starting structures in PBEsol, corrected for its size, and set against HSE06's band edges", "program": "VASP 6.6.1, with our DFT code for the band edges and the permittivity, and pydefect 0.10.1 for the correction", "known_error": "Twenty-four acceptors' levels were 0.26 eV from measured ones on average, and mostly too deep; formation energies were 0.5 eV off for Schottky and Frenkel pairs, nearly all in halides, and a like calculation of neutral oxygen vacancies was 0.8 eV off."}, "notes": ["Charges from +1 to −1 were calculated, in a supercell of 48 atoms whose images lie 11.8 Å apart. There, at one mean-value k-point, away from Γ, VASP relaxed nine defect structures with PBEsol, and then, with r²SCAN, the best at each charge that the defect held. A relaxation stops, often at its first step in the second functional, once it is predicted to gain under 4 meV more in the first or 8 meV in the second, and that gain is counted. One that runs out of steps may have up to 50 meV left. The size correction (after Kumagai and Oba) uses a static permittivity of 23 to 27 by axis. Of two sites it is on the one that is lowest at a charge of −1, by 0.00 eV in PBEsol. Its other charges were started only there, and on another site its levels may differ.", "Only the nearest neighbours are listed, so longer bonds may be left out."], "caution": "Some of these results are doubtful; see the notes after them.", "structure": {"cell": {"a": 7.654, "b": 4.832, "c": 9.015}, "sites": [["Ca", "4c", 0.0188, 0.25, 0.1768], ["Ca", "4c", 0.1531, 0.25, 0.5757], ["Ge", "4c", 0.2536, 0.25, 0.8966]], "relaxed_in": "r²SCAN", "starting_structure": "a calculated one from the Materials Project"}, "values": {"host_band_gap_eV": 0.74, "stable_charges": [0, -1], "transition_levels": [{"charges": "0/-1", "above_valence_band_eV": 0.01, "below_conduction_band_eV": 0.73, "kind": "shallow acceptor"}], "formation_energy_with_fermi_level_at_valence_band_top_eV": {"0": 0.48, "-1": 0.49}, "formation_energy_with_fermi_level_in_mid_gap_eV": 0.12, "growth_for_these_energies": {"favours_the_defect": "most", "chemical_potentials_from_elements_at_0_K_eV": {"Na": 0.0, "Ca": -0.67}, "in_equilibrium_with": ["elemental Na", "solid Ca₅Ge₃ from the Materials Project"]}}, "ground_state": {"method": "r²SCAN", "program": "our DFT code", "energy_above_hull_meV_per_atom": 0, "magnetic_order": "none"}, "notes_on_the_results": {"notes": ["Aligned by the mean electrostatic potential, HSE06's valence-band top lies 0.06 eV below r²SCAN's, and its conduction-band bottom 0.08 eV above r²SCAN's, whose gap is 0.60 eV with the supercell's settings. Unless it is said below, a deep level stays put while those edges move, so its depth changes by that edge's shift.", "The level (0/−1) is shallow: no deeper state of its hole was found by a search that began in PBEsol, and a hydrogen-like model with a calculated band mass of 0.39 free-electron masses binds it by under 0.01 eV.", "At a charge of −1, it has 5 Ge at 3.13 to 3.75 Å and 6 Ca at 3.48 to 3.80 Å, where Ca had 5 Ge at 3.10 to 3.58 Å and 6 Ca at 3.54 to 3.74 Å.", "With the Fermi level less than 0.25 eV below the conduction-band bottom its energy is below zero, so it would form until it had pushed the Fermi level back.", "Another form of this crystal is 1 meV per atom lower, so this one may be unstable to a distortion that this supercell can't hold.", "The remaining notes are on the crystal's structure and ground state.", "At its size, the gap in r²SCAN is typically 20 to 40% too narrow, by our tests, and can be under half the real one."]}, "run_times": {"this_property": ["Our DFT code, r²SCAN single point (12 atoms, 45 k-points): 9 s on 4 vCPUs (AMD EPYC).", "Our DFT code, HSE06 single point with band energies (12 atoms, 54 k-points, bands at 3 k-points): 2.9 min on 16 vCPUs (AMD EPYC).", "Our DFT code, r²SCAN single point with band energies (12 atoms, 72 k-points, bands at 4 k-points): 10 s on 4 vCPUs (AMD EPYC).", "Our DFT code, r²SCAN DFPT Γ-point phonons, permittivity and Born charges with their ground state (12 atoms, 120 k-points, further k-points of its own for the field's response): 1.8 min on 16 vCPUs (AMD EPYC).", "pydefect, finite-size charge corrections, 8 runs: 2 s each on 4 vCPUs, summing to 16 s.", "Its runs, timed or not, include those on the perfect crystal, and any on an element, but not those behind its hull of competing phases."]}}